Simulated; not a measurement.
{"material": "amorphous SiO₂/largely crystalline HfO₂ with an oxide layer of 75% P and 25% Zr", "family": "dipole layers between amorphous silica and largely crystalline hafnia", "design": {"dopant": "Zr", "codopant": "P", "share": 75}, "added_cations_1e14_per_cm2": {"P": 5.44, "Zr": 1.81}, "method": "Learned potentials made this structure. NEP89 quenched the two films, and PET-MAD relaxed them, and then, with every mass set to 25 u, melted the middle of the stack at 5000 K, held it at 3200 K for 4.5 ps, cooled it to 1400 K in 9 ps and then to 100 K, and relaxed it. r²SCAN at 500 eV (PAW, Γ point, dipole correction) then relaxed it for up to 12 steps, towards 0.12 eV/Å. Atoms tagged 0 stayed where the potentials put them, and those tagged 2 moved as one body. The undoped stacks' and crystalline oxides' values were calculated beforehand in the DFT code, with the same PAW files. A threshold shift is the vacuum step of a blank, which is the same stack with a layer of HfO₂, less this stack's. In trials with P alone, no chain of bonds joined the silica to the hafnia in 3 of 16 cells. The shift of such a cell is that of two separate faces with the oxide between them, and not of a bonded gate stack.", "check_against_measurements": "This method missed its check: for six elements, differences between mean shifts were 0.32 V off, where 0.25 was allowed and predicting no change gives 0.44. That supports a large change's direction, and not its size. The other quantities are unchecked. No measured shift was compared for P. No measured shift was compared for Zr.", "limits": "There is no silicon channel, gate metal or fixed charge, and the layer was put at the interface by hand. The potentials have no explicit long-range electrostatics. PET-MAD's energies favour large dipoles more than r²SCAN's do, so it probably exaggerates differences between layers. The slab's free faces can set its gap. The melt's height is fixed by an assumed volume for each oxide, which the added thickness mostly repeats.", "note": "This is one small glass. Its step scatters from glass to glass by 0.6 to 1.2 V, depending on the layer, so only the mean of many is a prediction. A state's shares are as the DFT code divides it among the atoms, and another division would give other shares.", "zero_of_the_shifts": "The blank only adds HfO₂ to HfO₂, which should shift nothing, yet its vacuum step lies 0.26 ± 0.05 V from that of the stack with no layer, for an unknown cause. So the zero of these shifts is unsure by about that much, and those from the blank were mostly more negative than the measured ones.", "threshold_shift_of_all_cells_V": {"mean": -0.471, "standard_error": 0.108, "cells": 128, "mean_from_the_stack_with_no_layer": -0.206}, "r2SCAN": {"vacuum_step_hafnia_less_silica_eV": -1.099, "slab_gap_eV": 3.495, "highest_filled_state_shares": {"Si": 0.0, "O": 0.95, "Hf": 0.01, "Zr": 0.0, "P": 0.04}, "lowest_empty_state_shares": {"Si": 0.0, "O": 0.34, "Hf": 0.21, "Zr": 0.44, "P": 0.01}, "threshold_shift_V": -0.813, "largest_force_left_eV_per_angstrom": 0.106, "dopants": {"P": {"effective_coordination_number": 3.95, "oxygen_bond_angstrom": 1.539, "share_of_its_oxygens_on_Si": 0.17, "share_of_its_oxygens_on_Hf": 0.58}, "Zr": {"effective_coordination_number": 4.42, "oxygen_bond_angstrom": 2.037, "share_of_its_oxygens_on_Si": 0.1, "share_of_its_oxygens_on_Hf": 0.4}}, "Si_O_Si_bridges": 45, "oxygens_on_one_Si": 6, "O_O_bonds": 0}, "structure_from_the_learned_potentials": {"cell_angstrom": [10.5, 10.5, 30.0], "elements": "Si Si O O O O Si Si O Si Si Si O O Si O O O O O Si Si Si O Si Si O O Si Si O Si O O O O O Si Si O O O O O O O O O O O Si O Si O O O Si O O O Si O O O O O O O O Si Si O O O O O O O O Hf Hf O Hf Hf O O Hf O O Hf Hf O O O Hf O O O O O O O Hf O O Hf Hf Hf Hf O O Hf Hf O O O Hf Hf O O O O O O Hf O O Hf Hf O O O O Hf O O Hf O O O Hf O Hf O O O Zr O O P P P O Zr O P O O O O P O O O P O O O O O O", "tags": "010100010111011111010101011000001110111100011011101101011010000110011010122222112222222112211212121211111112222112212221112122121212211111221111111111111111111111111111111", "positions_angstrom": [[0.085, 1.847, 6.258], [1.043, 8.165, 9.328], [5.733, 1.923, 8.92], [1.391, 2.575, 11.341], [9.48, 2.924, 5.626], [9.494, 8.159, 6.197], [8.336, 3.964, 6.253], [1.364, 9.178, 12.423], [6.788, 7.422, 5.968], [3.002, 2.721, 11.125], [6.888, 2.002, 10.128], [3.833, 0.11, 12.318], [6.843, 3.628, 5.679], [3.688, 6.478, 11.448], [4.643, 7.77, 11.191], [3.547, 3.867, 12.14], [5.956, 7.648, 12.107], [10.418, 9.214, 13.158], [8.656, 5.58, 6.149], [7.203, 0.046, 18.89], [0.212, 9.227, 6.549], [0.362, 3.831, 11.107], [4.4, 2.756, 8.525], [9.472, 3.913, 11.972], [8.275, 7.118, 6.629], [8.789, 6.916, 9.653], [1.275, 8.891, 10.802], [4.267, 8.167, 5.186], [3.259, 9.254, 5.936], [3.869, 7.798, 8.305], [1.657, 8.867, 5.825], [5.261, 3.991, 5.94], [2.56, 1.552, 16.115], [8.269, 7.764, 10.94], [0.154, 6.709, 13.717], [4.216, 2.88, 5.314], [4.042, 9.203, 11.577], [6.536, 1.205, 13.039], [7.49, 7.214, 12.269], [3.455, 3.317, 9.689], [1.594, 2.156, 5.708], [10.28, 0.24, 6.062], [2.362, 7.375, 8.732], [4.858, 7.856, 9.591], [2.285, 10.458, 12.834], [8.092, 7.309, 8.25], [8.358, 1.681, 9.494], [3.772, 1.328, 11.255], [6.975, 3.489, 10.784], [3.715, 9.208, 7.507], [8.082, 4.533, 11.339], [10.389, 7.057, 9.53], [5.203, 6.975, 5.865], [7.492, 5.586, 12.418], [8.313, 3.641, 7.834], [6.71, 2.765, 13.446], [9.711, 8.057, 14.109], [0.012, 2.103, 7.859], [8.393, 5.408, 10.012], [4.516, 6.73, 7.305], [3.172, 1.799, 5.985], [5.078, 5.465, 5.24], [3.427, 1.845, 7.596], [1.357, 5.126, 11.301], [10.262, 3.69, 9.632], [3.462, 0.288, 5.429], [4.916, 3.97, 7.552], [4.763, 2.608, 15.256], [6.732, 1.009, 11.419], [9.313, 2.744, 8.727], [2.797, 5.291, 12.058], [0.502, 9.185, 8.167], [9.625, 0.768, 15.708], [4.123, 4.254, 23.001], [1.647, 2.498, 24.759], [4.456, 6.003, 24.813], [9.705, 2.496, 24.813], [1.647, 6.001, 24.76], [5.419, 9.592, 21.144], [9.071, 9.484, 19.455], [3.013, 9.5, 23.286], [6.896, 9.502, 24.757], [5.601, 7.749, 24.387], [0.349, 4.246, 24.388], [4.123, 0.751, 23.002], [1.595, 7.751, 22.8], [0.348, 7.747, 24.387], [1.21, 9.66, 17.15], [4.473, 6.067, 17.476], [0.351, 0.746, 24.389], [8.264, 9.499, 23.286], [10.099, 7.831, 18.834], [2.136, 7.228, 18.806], [9.375, 0.748, 23.001], [0.754, 1.155, 17.211], [6.846, 7.747, 22.8], [9.874, 8.16, 15.681], [1.647, 9.498, 24.759], [10.387, 3.025, 17.167], [6.897, 6.002, 24.76], [7.853, 2.436, 21.211], [7.964, 4.24, 19.305], [6.584, 4.14, 20.641], [2.587, 6.076, 21.152], [0.055, 2.619, 20.791], [1.128, 7.54, 20.504], [1.176, 4.218, 20.772], [3.012, 6.003, 23.286], [5.598, 0.749, 24.388], [4.455, 9.499, 24.813], [6.893, 2.498, 24.758], [3.752, 2.585, 19.431], [6.509, 7.632, 20.79], [9.706, 5.997, 24.811], [1.596, 4.25, 22.803], [2.926, 9.378, 20.878], [8.262, 2.496, 23.287], [8.263, 5.998, 23.286], [4.453, 2.503, 24.814], [5.359, 6.025, 20.823], [2.01, 1.436, 18.873], [8.04, 9.572, 21.191], [9.373, 4.245, 23.002], [2.636, 2.426, 21.186], [3.013, 2.502, 23.286], [6.845, 0.749, 22.802], [10.088, 0.61, 18.876], [5.598, 4.251, 24.389], [6.674, 3.57, 15.241], [6.843, 4.251, 22.803], [2.48, 4.261, 19.237], [1.596, 0.752, 22.801], [9.374, 7.748, 22.999], [3.819, 5.891, 19.392], [7.896, 6.109, 21.09], [0.006, 5.83, 20.398], [6.777, 0.852, 20.741], [0.516, 4.598, 15.306], [4.124, 7.751, 22.999], [9.705, 9.497, 24.812], [1.013, 0.957, 20.558], [7.024, 5.958, 17.646], [8.674, 6.016, 18.964], [0.261, 9.448, 20.742], [2.177, 7.947, 13.192], [4.47, 2.254, 17.614], [5.98, 9.698, 17.409], [8.545, 4.146, 15.776], [7.708, 0.459, 13.976], [10.015, 4.298, 16.344], [1.654, 6.784, 14.111], [5.822, 6.335, 16.799], [8.204, 7.824, 13.58], [0.825, 7.816, 17.12], [4.406, 10.478, 19.043], [8.136, 0.644, 15.51], [7.598, 9.892, 16.232], [2.461, 5.577, 13.635], [9.935, 5.51, 17.406], [7.312, 1.817, 16.062], [4.077, 1.676, 16.255], [4.69, 8.063, 19.453], [1.978, 7.08, 15.542], [5.363, 2.211, 20.649], [4.261, 9.409, 20.112], [5.823, 7.875, 16.557], [4.989, 4.207, 19.331], [5.078, 0.473, 13.303], [7.607, 7.915, 19.14], [5.897, 5.472, 15.517], [4.745, 0.246, 16.241]]}, "structure_after_r2SCAN": {"cell_angstrom": [10.5, 10.5, 30.0], "elements": "Si Si O O O O Si Si O Si Si Si O O Si O O O O O Si Si Si O Si Si O O Si Si O Si O O O O O Si Si O O O O O O O O O O O Si O Si O O O Si O O O Si O O O O O O O O Si Si O O O O O O O O Hf Hf O Hf Hf O O Hf O O Hf Hf O O O Hf O O O O O O O Hf O O Hf Hf Hf Hf O O Hf Hf O O O Hf Hf O O O O O O Hf O O Hf Hf O O O O Hf O O Hf O O O Hf O Hf O O O Zr O O P P P O Zr O P O O O O P O O O P O O O O O O", "tags": "010100010111011111010101011000001110111100011011101101011010000110011010122222112222222112211212121211111112222112212221112122121212211111221111111111111111111111111111111", "positions_angstrom": [[0.085, 1.847, 6.258], [1.02, 8.145, 9.315], [5.733, 1.923, 8.92], [1.328, 2.654, 11.314], [9.48, 2.924, 5.626], [9.494, 8.159, 6.197], [8.336, 3.964, 6.253], [1.163, 9.257, 12.373], [6.788, 7.422, 5.968], [2.933, 2.846, 11.106], [6.854, 2.019, 10.14], [3.617, 0.172, 12.245], [6.843, 3.628, 5.679], [3.422, 6.609, 11.501], [4.453, 7.822, 11.192], [3.384, 4.008, 12.159], [5.752, 7.642, 12.093], [10.188, 9.36, 13.037], [8.656, 5.58, 6.149], [6.35, 0.193, 18.806], [0.212, 9.227, 6.549], [0.253, 3.866, 11.113], [4.4, 2.756, 8.525], [9.357, 3.884, 11.962], [8.275, 7.118, 6.629], [8.754, 6.912, 9.653], [1.182, 8.894, 10.776], [4.267, 8.167, 5.186], [3.259, 9.254, 5.936], [3.869, 7.798, 8.305], [1.657, 8.867, 5.825], [5.261, 3.991, 5.94], [1.855, 1.661, 16.024], [8.111, 7.779, 10.867], [-0.118, 6.881, 13.61], [4.216, 2.88, 5.314], [3.871, 9.286, 11.484], [6.215, 1.267, 13.004], [7.296, 7.251, 12.178], [3.478, 3.391, 9.682], [1.594, 2.156, 5.708], [10.28, 0.24, 6.062], [2.362, 7.375, 8.732], [4.804, 7.832, 9.615], [2.069, 10.555, 12.731], [8.092, 7.309, 8.25], [8.347, 1.712, 9.538], [3.663, 1.433, 11.238], [6.898, 3.509, 10.785], [3.715, 9.208, 7.507], [7.995, 4.559, 11.337], [10.354, 7.052, 9.534], [5.203, 6.975, 5.865], [7.379, 5.633, 12.373], [8.313, 3.641, 7.834], [6.223, 2.833, 13.419], [9.422, 8.226, 13.964], [0.012, 2.103, 7.859], [8.372, 5.404, 10.013], [4.516, 6.73, 7.305], [3.172, 1.799, 5.985], [5.078, 5.465, 5.24], [3.427, 1.845, 7.596], [1.166, 5.205, 11.342], [10.233, 3.725, 9.612], [3.462, 0.288, 5.429], [4.916, 3.97, 7.552], [4.097, 2.69, 15.207], [6.586, 1.046, 11.425], [9.313, 2.744, 8.727], [2.576, 5.404, 12.131], [0.502, 9.185, 8.167], [8.985, 0.795, 15.807], [3.124, 4.389, 22.912], [0.648, 2.634, 24.669], [3.457, 6.139, 24.723], [8.706, 2.632, 24.724], [0.648, 6.136, 24.67], [4.477, 9.719, 21.076], [8.211, 9.629, 19.364], [2.014, 9.636, 23.196], [5.897, 9.638, 24.668], [4.602, 7.885, 24.298], [-0.65, 4.381, 24.299], [3.124, 0.887, 22.912], [0.596, 7.887, 22.711], [-0.651, 7.882, 24.298], [0.607, 9.787, 17.17], [3.706, 6.157, 17.413], [-0.648, 0.882, 24.299], [7.265, 9.635, 23.196], [9.285, 8.014, 18.714], [1.316, 7.344, 18.772], [8.376, 0.883, 22.911], [0.054, 1.262, 17.148], [5.847, 7.882, 22.711], [9.423, 8.36, 15.533], [0.648, 9.634, 24.669], [9.725, 3.156, 17.057], [5.898, 6.138, 24.671], [6.91, 2.557, 21.115], [7.079, 4.396, 19.228], [5.685, 4.283, 20.552], [1.666, 6.204, 21.074], [-0.862, 2.767, 20.652], [0.232, 7.692, 20.432], [0.268, 4.359, 20.663], [2.013, 6.138, 23.197], [4.599, 0.885, 24.299], [3.456, 9.635, 24.723], [5.894, 2.634, 24.668], [2.866, 2.731, 19.353], [5.619, 7.791, 20.687], [8.707, 6.133, 24.721], [0.597, 4.385, 22.713], [2.001, 9.514, 20.736], [7.263, 2.632, 23.197], [7.264, 6.133, 23.196], [3.454, 2.639, 24.724], [4.467, 6.173, 20.733], [1.192, 1.553, 18.834], [7.095, 9.691, 21.091], [8.374, 4.381, 22.912], [1.696, 2.59, 21.102], [2.014, 2.638, 23.196], [5.846, 0.884, 22.712], [9.283, 0.713, 18.772], [4.599, 4.386, 24.3], [6.006, 3.642, 15.193], [5.844, 4.387, 22.713], [1.598, 4.404, 19.148], [0.597, 0.888, 22.712], [8.375, 7.884, 22.909], [2.951, 6.022, 19.312], [6.978, 6.262, 21.005], [-0.897, 5.992, 20.314], [5.832, 0.978, 20.646], [-0.225, 4.872, 15.288], [3.125, 7.887, 22.91], [8.706, 9.633, 24.723], [0.103, 1.104, 20.478], [6.256, 6.088, 17.501], [7.83, 6.151, 18.882], [-0.673, 9.586, 20.704], [1.954, 8.092, 13.263], [3.697, 2.371, 17.572], [5.207, 9.748, 17.345], [7.839, 4.259, 15.732], [7.317, 0.526, 13.989], [9.3, 4.453, 16.31], [1.343, 6.935, 14.132], [5.024, 6.421, 16.682], [7.933, 7.977, 13.448], [0.167, 7.964, 17.079], [3.56, 10.592, 18.94], [7.506, 0.69, 15.552], [6.905, 9.95, 16.239], [2.16, 5.706, 13.697], [9.154, 5.604, 17.413], [6.663, 1.882, 16.017], [3.367, 1.785, 16.202], [3.808, 8.191, 19.363], [1.509, 7.219, 15.587], [4.422, 2.332, 20.592], [3.359, 9.538, 20.007], [4.994, 7.961, 16.415], [4.115, 4.337, 19.256], [4.806, 0.483, 13.293], [6.738, 8.066, 19.028], [5.114, 5.536, 15.414], [4.033, 0.355, 16.186]]}, "run_times": ["melt and quench of 2 cells with the learned potential PET-MAD, 64 runs (171 atoms): 2,041 to 5,690 s each on 4 vCPUs (AMD EPYC, Intel Xeon).", "r²SCAN relaxation, 128 runs (171 atoms): 149 to 889 s each on 16 vCPUs (AMD EPYC, Intel Xeon).", "HSE06 single point, 4 runs (171 atoms): 454 to 640 s each on 16 vCPUs (AMD EPYC, Intel Xeon)."]}